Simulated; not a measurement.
{"formula": "NaClO3", "space_group": "P2_13", "property": "Seebeck coefficient against doping and temperature", "of": {"carriers": "electrons"}, "method": {"name": "Boltzmann equation at a constant relaxation time, on r²SCAN's bands with spin–orbit coupling", "program": "The DFT code and BoltzTraP2 26.3.1", "known_error": "In our only tests with gaps over 1 eV in r²SCAN, on three oxides and TiCoSb, whose gaps reach 2.2 eV, it fell short of all 14 measured coefficients, typically by a third."}, "notes": ["BoltzTraP2 interpolated the bands from 23 k-points that symmetry leaves distinct, and misses further points near the edges by about 3 meV.", "Each mass is that of one parabolic band with as many electrons and the same conductivity or Seebeck coefficient.", "While one sign of carrier conducts, the coefficient depends on how the relaxation time changes with energy, and not on its length. The second set of values has scattering in proportion to the density of states, which in doped crystals missed measurements by more, nearly always falling short, and sometimes had the wrong sign.", "Doping only moves the Fermi level in the static crystal's bands, which is crude at 10²¹ per cm³. Phonon drag and polarons are left out, and whether the crystal can be so doped or so heated isn't calculated.", "The remaining notes are on the crystal's structure and ground state.", "The gap in r²SCAN is typically 20 to 30% too narrow, by our tests."], "caution": "Some of these results are doubtful; see the notes after them.", "structure": {"cell": {"a": 6.538}, "sites": [["Na", "4a", 0.0693, 0.0693, 0.0693], ["Cl", "4a", 0.4152, 0.4152, 0.4152], ["O", "12b", 0.0008, 0.1994, 0.4064]], "relaxed_in": "r²SCAN", "starting_structure": "a measured one from the Crystallography Open Database"}, "values": {"net_doping_per_cm3": [1e+18, 1e+19, 1e+20, 1e+21], "seebeck_coefficient_microvolt_per_K": {"300 K": [-812, -613, -415, -215], "600 K": [-860, -662, -463, -264], "900 K": [-887, -688, -490, -291]}, "seebeck_coefficient_with_scattering_by_density_of_states_microvolt_per_K": {"300 K": [-800, -601, -403, -210], "600 K": [-886, -688, -490, -294], "900 K": [-918, -720, -522, -324]}, "conductivity_over_relaxation_time_1e18_per_ohm_m_s": {"300 K": [0.0031, 0.031, 0.31, 2.9], "600 K": [0.002, 0.02, 0.2, 1.9], "900 K": [0.0016, 0.016, 0.16, 1.6]}, "fermi_level_above_the_conduction_band_bottom_eV": {"300 K": [-0.2, -0.14, -0.08, -0.02], "600 K": [-0.44, -0.32, -0.2, -0.08], "900 K": [-0.69, -0.51, -0.33, -0.15]}, "conductivity_mass_in_electron_masses": {"300 K": [9.1, 9.2, 9.2, 9.8], "600 K": [14, 14, 14, 15], "900 K": [17, 17, 17, 18]}, "seebeck_mass_in_electron_masses": {"300 K": [12, 12, 12, 11], "600 K": [8.5, 8.5, 8.5, 8.2], "900 K": [7.0, 7.0, 7.0, 6.8]}, "highest_power_factor_over_relaxation_time_1e10_W_per_m_K2_s": {"300 K": 13, "600 K": 13, "900 K": 13}, "doping_at_that_power_factor_per_cm3": {"300 K": 1e+21, "600 K": 1e+21, "900 K": 1e+21}, "seebeck_coefficient_at_that_power_factor_microvolt_per_K": {"300 K": -215, "600 K": -264, "900 K": -291}, "gap_of_these_bands_eV": 6.22}, "ground_state": {"method": "r²SCAN", "program": "dft", "energy_above_hull_meV_per_atom": 121, "magnetic_order": "none"}, "notes_on_the_results": {"notes": ["The electrons are so heavy that they may hop rather than move in bands, which the calculation assumes.", "The bands have a gap of 6.22 eV, against a gap of 6.23 eV without spin–orbit coupling.", "Within 0.3 eV of their bottom, the conduction bands have minima at a point near k = (0.37, 0.13, 0) (one valley, in one spin–orbit branch), at a point near k = (0.37, 0, 0) (3 valleys, in one spin–orbit branch, 0.01 eV higher), at X (3 valleys, 0.02 eV higher), at a point near k = (0.18, 0.18, 0.18) (8 valleys, 0.10 eV higher) and further off at other points. Here k is in the reciprocal axes of the conventional cell. Valleys with a barrier of under 15 meV between them count as one. Where the coupling parts the spins, a valley that is named for a point may lie beside it.", "The highest power factor is sought among the dopings of 10¹⁷ to 10²¹ per cm³ that give the coefficient the carriers' own sign, and leave the Fermi level within 0.5 eV of the gap. At 300, 600 and 900 K it is still rising at one of those limits."]}, "run_times": {"this_property": ["r²SCAN+SOC single point with band energies, 2 runs (20 atoms, 32 k-points): 18 s (bands at 15 k-points) and 28 s (bands at 32 k-points) on 16 vCPUs (Intel Xeon).", "BoltzTraP2, band interpolation and Boltzmann transport (20 atoms, 34 bands, 23 irreducible k-points): 7 s on 4 vCPUs (AMD EPYC).", "BoltzTraP2, band interpolation and search for valleys (20 atoms, 34 bands, 23 irreducible k-points): 3 s on 4 vCPUs (AMD EPYC).", "Together these used 13 vCPU-minutes."]}}